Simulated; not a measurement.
{"formula": "C8H16N2O2S2", "space_group": "P2_1/c", "property": "relaxed structure and formation energy", "method": {"name": "r²SCAN+rVV10", "program": "dft", "known_error": "On molecular and organic crystals with hydrogen in our tests, none with a Hubbard U, it put 14 formation energies 0.1 eV per atom below their measured enthalpies, and made volumes 5% too small, on average. Its competing phases and elements may have used any of our builds. Put on one zero, their energies agreed within 0.13 meV per atom in nine of ten, but about one magnetic run in fifty ended in another state."}, "notes": ["The hull is built from a list of measured and predicted phases of these elements, in the same method. Most of those were relaxed by a learned potential and then loosely by DFT, which in a few left the potential's cell as it was.", "The formation energy leaves out zero-point energy, which matters with so much hydrogen, and in our tests those of compounds rich in N–H bonds lay 0.06 to 0.19 eV per atom below their measured enthalpies.", "The cohesive energy is relative to free atoms, and not to free molecules.", "An organic compound can lie far above the hull and still keep, since its bonds change only over high barriers.", "The groups are judged by their atoms' distances, and leave out bonds to metals.", "A label such as C1 counts that element's sites, in the structure's order.", "The formation energy is relative to graphite, H₂ molecules, O₂ molecules, N₂ molecules and orthorhombic S₈.", "Our list of phases has no other structure of this formula, so none was compared.", "In a crystal of molecules, the gap in r²SCAN+rVV10 was typically 35 to 45% narrower than by G₀W₀ in our tests."], "structure": {"cell": {"a": 6.563, "b": 4.668, "c": 19.555, "beta": 108.77}, "sites": [["C", "4e", 0.0916, 0.0921, 0.4961], ["C", "4e", 0.2584, 0.2529, 0.9063], ["C", "4e", 0.2564, 0.1261, 0.3339], ["C", "4e", 0.4065, 0.2158, 0.8024], ["H", "4e", 0.0154, 0.0194, 0.6072], ["H", "4e", 0.01, 0.3162, 0.2622], ["H", "4e", 0.2156, 0.0244, 0.9015], ["H", "4e", 0.3041, 0.5994, 0.8422], ["H", "4e", 0.3737, -0.0138, 0.7999], ["H", "4e", 0.4183, 0.2705, 0.9466], ["H", "4e", 0.3823, 0.2095, 0.2476], ["H", "4e", 0.426, 0.751, 0.665], ["O", "4e", 0.0399, 0.1251, 0.2851], ["N", "4e", 0.1047, 0.0902, 0.4303], ["S", "4e", 0.2551, 0.2233, 0.0652]], "relaxed_in": "r²SCAN+rVV10", "before_relaxation": {"source": "a measured one from the Crystallography Open Database", "space_group": "P2_1/c", "cell": {"a": 6.756, "b": 4.823, "c": 19.539, "beta": 107.73}, "sites": [["C", "4e", 0.0877, 0.09, 0.4955], ["C", "4e", 0.2433, 0.2494, 0.9042], ["C", "4e", 0.2578, 0.1264, 0.3351], ["C", "4e", 0.4024, 0.2124, 0.805], ["H", "4e", 0.0094, 0.009, 0.6024], ["H", "4e", 0.0153, 0.238, 0.2673], ["H", "4e", 0.1923, 0.052, 0.8953], ["H", "4e", 0.3014, 0.563, 0.8464], ["H", "4e", 0.3629, 0.023, 0.7969], ["H", "4e", 0.3801, 0.247, 0.9421], ["H", "4e", 0.3963, 0.206, 0.2593], ["H", "4e", 0.4557, 0.716, 0.6667], ["O", "4e", 0.056, 0.1012, 0.285], ["N", "4e", 0.0965, 0.0942, 0.4294], ["S", "4e", 0.247, 0.2373, 0.0633]]}}, "values": {"formation_energy_eV_per_atom": -0.258, "energy_above_hull_meV_per_atom": 139, "cohesive_energy_eV_per_atom": 4.27, "band_gap_eV": 2.08, "gap_is_direct": true, "least_direct_gap_eV": 2.08, "density_g_per_cm3": 1.38, "volume_Å3_per_atom": 9.45, "magnetic_order": "none", "covalent_groups_of_non_metals_per_formula_unit": {"C8H16N2O2S2": 1}, "dimensions_of_bonding": 0, "is_polar": false, "nearest_neighbours_Å": {"H–O": 0.99, "H–N": 1.02, "C–H": 1.09, "C–N": 1.32, "C–S": 1.67}, "neighbours": {"C1": "1 N at 1.32 Å, 1 C at 1.53 Å and 1 S at 1.67 Å", "C2": "2 H at 1.09 and 1.10 Å (107° apart), 1 N at 1.44 Å and 1 C at 1.52 Å (N–C–C 109°)", "C3": "1 H at 1.10 Å, 1 O at 1.43 Å and 2 C at 1.51 and 1.52 Å", "C4": "3 H at 1.09 Å and 1 C at 1.51 Å", "H1": "1 N at 1.02 Å, facing 1 S at 2.33 Å (N–H···S 117°)", "H2": "1 O at 0.99 Å, facing 1 O at 1.69 Å (O–H···O 174°)", "H3, H4, H5, H6, H7 and H8": "1 C at 1.09 to 1.10 Å", "O": "1 H at 0.99 Å and 1 C at 1.43 Å", "N": "1 H at 1.02 Å and 2 C at 1.32 and 1.44 Å (C–N–C 126°)", "S": "1 C at 1.67 Å"}, "lowest_mixture_of_other_formulas": [{"formula": "(NH4)2S", "space_group": "Fm-3m", "share_of_atoms": 0.275, "formation_energy_eV_per_atom": -0.377, "structure_is_from": "OQMD"}, {"formula": "C", "share_of_atoms": 0.233}, {"formula": "H2O", "space_group": "R-3", "share_of_atoms": 0.2, "formation_energy_eV_per_atom": -1.067, "structure_is_from": "the Materials Project"}, {"formula": "CH4", "space_group": "I-43m", "share_of_atoms": 0.167, "formation_energy_eV_per_atom": -0.258, "structure_is_from": "the Materials Project"}, {"formula": "(NH4)2S5", "space_group": "P2_1/c", "share_of_atoms": 0.125, "formation_energy_eV_per_atom": -0.3, "structure_is_from": "the Materials Project"}], "energy_above_that_mixture_meV_per_atom": 139}, "measured": ["Measured at 298 K: a = 6.756 Å, b = 4.823 Å, c = 19.539 Å and β = 107.73° (Acta Crystallographica C, 1994; COD 2009872). The relaxed volume is 6.5% smaller. In the measured cell, the relaxed fractional coordinates put every atom but H within 0.16 Å of its measured place, and every H within 0.39 Å. A measured place of H is often rough, above all where it was found with X-rays, which hardly see H and put it too near the atom that it is bonded to."], "notes_on_the_results": {"notes": ["DFT reaches this structure both by itself and after a learned potential has taken the relaxation's first steps. No distortion of lower symmetry was looked for, except any that an order of spins or orbitals brings, so the crystal may be unstable against one.", "Its volume ends 6% smaller than in the measured structure from which it began. The calculation leaves out thermal and zero-point expansion.", "The strongest bonds, judged by their lengths, form separate C₈H₁₆O₂N₂S₂ groups, and the shortest contact between those is H–O at 1.69 Å. Between atoms other than H it is O–O at 2.67 Å.", "No moments survive from a start with parallel spins.", "The band gap is direct, at the zone-boundary point k = (0.5, 0, 0). Here k is in the reciprocal axes of the conventional cell."]}, "run_times": {"relaxation_and_ground_state": ["The learned potential PET-MAD, first guess at the structure, which DFT may not use (60 atoms): 26 s on 4 vCPUs (Intel Xeon).", "r²SCAN+rVV10 single point, 2 runs (60 atoms, 16 k-points, spin-polarised): 17 to 20 s each on 16 vCPUs (Intel Xeon).", "r²SCAN+rVV10 relaxation, 5 runs (60 atoms): from 13 s (12 k-points, 10 steps) to 34 s (16 k-points, 14 steps) on 16 vCPUs, summing to 94 s.", "r²SCAN+rVV10 single point with band energies, 3 runs (60 atoms, 16 k-points): from 14 s (bands at 11 k-points) to 20 s (bands at 29 k-points) on 16 vCPUs (Intel Xeon), summing to 52 s.", "Together these used 51 vCPU-minutes."]}}